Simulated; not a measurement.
{"formula": "AgInAlSe4", "space_group": "I-4", "property": "magnetic ground state among collinear orders", "method": {"name": "r²SCAN+rVV10", "program": "dft", "known_error": "On metals with no moment on V to Ni or in an f shell in our tests, it told rightly whether a magnet has a net moment or is an antiferromagnet in 4 of 7, gave moments to 7 of 18 that have no magnetic order, and made weak magnets' moments several times too large. Its competing phases and elements may have used any of our builds. Put on one zero, their energies agreed within 0.13 meV per atom in nine of ten, but about one magnetic run in fifty ended in another state."}, "notes": ["The moments are spins alone, and a site's is that within a sphere whose radius is about 0.4 of its atom's shortest bond."], "caution": "Some of these results are doubtful; see the notes after them.", "values": {"magnetic_order": "ferromagnetic", "kind_of_order_is_decided_in_this_method": false, "net_moment_μB_per_formula_unit": 0.54, "magnetisation_T": 0.034, "site_moments_μB": {"Ag": 0.08, "Se": 0.07}, "spin_polarisation_at_fermi_level_percent": -22, "list_of_orders": [{"order": "parallel spins", "energy_meV_per_magnetic_atom": 0}, {"order": "no moments", "energy_meV_per_magnetic_atom": 2.1}]}, "structure": {"cell": {"a": 5.693, "c": 11.279}, "sites": [["Ag", "2a", 0, 0, 0], ["In", "2b", 0, 0, 0.5], ["Al", "2c", 0, 0.5, 0.25], ["Se", "8g", 0.2398, 0.2585, 0.8551]], "relaxed_in": "r²SCAN+rVV10", "starting_structure": "a calculated one from the Alexandria database"}, "ground_state": {"method": "r²SCAN+rVV10", "program": "dft", "energy_above_hull_meV_per_atom": 104}, "notes_on_the_results": {"notes": ["By their coarse meshes of k-points, the list's energies can be several meV off.", "The polarisation is averaged over about 0.1 eV, and is negative since it favours the minority spin.", "In a separate calculation of its elastic constants at 0 K, a strain lowered the structure's energy, so it came out mechanically unstable. These values are for it undistorted.", "The magnetic order is undecided, since no order with opposed spins was tried. The values are for parallel spins. DFT often gives a metal weak moments that the real one lacks, so this one's may not be real.", "This is the lowest state found from two collinear starts. The list's distances and energies, per Ag, are from rougher runs with fewer k-points, on the structure relaxed from parallel spins. With the full k-points, and relaxed only where that promised a gain, the best other state lies 1.3 meV per Ag higher.", "It isn't a half-metal: the majority spin has a gap of 1.80 eV, but the Fermi level lies 0.26 eV below it."]}}